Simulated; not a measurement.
{"formula": "Ba2LaFeO6", "space_group": "Fm-3m", "property": "magnetic ordering temperature, exchange couplings and magnons", "method": {"name": "r²SCAN+U (U = 2.5 eV on Fe) fit to collinear orders' energies, with a classical Monte Carlo", "program": "The DFT code and UppASD 6.0.2", "known_error": "On oxides and fluorides with a U it was mostly too low, and came within a quarter of the measured ordering temperature for 7 of 9 in our first test but only 1 of 11 in a second, where it gave 0.1 to 2 times the measured one, and it was far too high for a ferromagnetic iodide."}, "notes": ["The couplings are from the energies of collinear orders, with the relaxed crystal held. 10 runs were made, in cells of up to 40 atoms. The k-meshes have 16 to 36 points.", "The Curie–Weiss temperature is much rougher than an ordering temperature, and can have the wrong sign where couplings compete.", "A coupling's neighbours are the number of such pairs that an atom of its first site has, on average.", "With the same couplings, quantum spins S would have mean-field and Curie–Weiss temperatures (S + 1)/S times as large as these classical ones.", "With a U the couplings and magnons may still be too strong. Classical spins order too low, which can hide that in the temperature.", "The remaining notes are on the crystal's structure and ground state.", "In our tests on oxides, the gap in r²SCAN with a U missed measured ones by 0.5 eV on average, and was about as often too wide as too narrow.", "r²SCAN+U can choose the wrong magnetic order, or give one to a crystal that really has none."], "caution": "Some of these results are doubtful; see the notes after them.", "values": {"neel_temperature_K": 3.9, "mean_field_temperature_K": 11, "curie_weiss_temperature_K": -48, "model_keeps_the_order": true, "magnon_bandwidth_meV": 5.1, "mean_spins_with_what_they_induce_μB": {"Fe": 3.0}, "chief_couplings": [{"pair": "Fe–Fe", "distance_Å": 5.94, "neighbours": 12, "spins": "half opposed", "J_meV": -0.8}, {"pair": "Fe–Fe", "distance_Å": 8.41, "neighbours": 6, "spins": "opposed", "J_meV": -0.47}]}, "structure": {"cell": {"a": 8.406}, "sites": [["Ba", "8c", 0.25, 0.25, 0.25], ["La", "4a", 0, 0, 0], ["Fe", "4b", 0.5, 0.5, 0.5], ["O", "24e", 0.2767, 0, 0]], "relaxed_in": "r²SCAN+U (U = 2.5 eV on Fe)", "starting_structure": "a calculated one from the Alexandria database"}, "ground_state": {"method": "r²SCAN+U", "program": "dft", "energy_above_hull_meV_per_atom": 39, "magnetic_order": "antiferromagnetic"}, "notes_on_the_results": {"notes": ["They are fitted to E = −Σ J e·e over pairs of unit vectors, so a positive J favours parallel spins. There are 2 couplings, out to 8.4 Å, which take in those of longer bonds. The fit misses the energies by 0.36 meV per spin, where those energies span 7.9 meV per spin. So large a misfit could hide weak couplings that matter, so the results are rough.", "All of one atom's couplings add up to: Fe +2.82 meV. In such a sum each counts as positive where it favours this order. In the model, parallel spins lie 7.6 meV per spin above this order, with the structure held.", "In the model this order is stable against every small turn, so no spiral, canting or other order lies lower.", "The order's stiffness depends on distant couplings, which stand in for all longer ones, so the Monte Carlo's figure is rough. Couplings that oppose this order cancel 63% of those that favour it. The Monte Carlo's figure is sensitive to errors in that share.", "The magnons are from linear spin-wave theory without anisotropy, and long waves travel at 3.7 km/s in the fastest direction and 0.89 in the slowest. But the long waves depend too much on distant couplings for that to be given as a value.", "The remaining notes are on the crystal's structure and ground state.", "In rougher runs, whose k-points may differ, another magnetic order has nearly the lowest one's energy, and a gap in r²SCAN+U that is about 0.5 eV narrower."]}, "run_times": {"this_property": ["r²SCAN+U single point, 6 runs (spin-polarised): from 14 s (20 atoms, 32 k-points) to 31 s (40 atoms, 16 k-points) on 4 vCPUs (AMD EPYC), summing to 2.0 min.", "r²SCAN+U single point, 4 runs (40 atoms, 16 k-points, spin-polarised): 11 to 15 s each on 16 vCPUs (AMD EPYC), summing to 52 s.", "UppASD, classical Heisenberg Monte Carlo temperature scan with the model's ground state and spin waves (2 spins and 18 couplings per cell, supercells of some thousands of spins): 32 s on 16 vCPUs (AMD EPYC).", "Together these used 30 vCPU-minutes."]}}